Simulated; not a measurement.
{"material": "amorphous Y₀.₈Zr₀.₂O₁.₆ on GaN", "family": "amorphous insulators on GaN and silicon carbide", "design": {"channel": "GaN", "host": "Y", "guest": "Zr", "share": 0.2, "nitrogen": 0}, "what": "one periodic stack of amorphous Y₀.₈Zr₀.₂O₁.₆ and GaN(0001), with two interfaces", "formula": "Ga120Y32Zr8H18N120O73", "method": "Quenched from the melt with the learned potential PET-MAD, and partly relaxed in r²SCAN with the channel's inner planes held. The barriers use this stack's line-up, HSE06 edges for the channel, and dielectric-dependent PBE0 edges for the vibrating glass. The channel is two mirrored halves, whose backs are capped with hydrogen and face each other across a gap.", "check_against_measurements": {"summary": "Barriers for holes were compared with 18 photoemission values from three groups, mostly of simple oxides on GaN. A change of insulator within one group's values was 0.63 eV off, against 1.03 eV for predicting no change, but among the metal oxides alone it was hardly better than predicting no change. Barriers for electrons failed the same check (1.6 eV off, no better than no change), and oxynitrides, the interface's own dipole and the other properties are unchecked.", "properties": {"barrier for holes": {"bar": "missed, with an error in a change of 0.63 eV, where 0.5 was allowed and predicting no change gives 1.03", "least_change_taken_as_resolved": "0.65 eV"}}, "failed": {"barrier for electrons": "an error in a change of 1.63 eV, against a bar of 0.50 and 1.60 for predicting no change"}}, "known_limit": "Against 12 measured cases on GaN and SiC, ten of this method's conduction edges were within about 0.8 eV, as often high as low. MgO's was about 3 eV too low, and that of an oxide of Al and Ti 1.5 eV too high. So a change in the barrier for electrons between insulators was no better than predicting none.", "caveats": ["By our own rule, a cell is partly crystallised if its cations' strongest Bragg peak is over half a perfect crystal's. Glassy ones have 0.15 to 0.4 of it, and some lie between.", "The hybrid's gaps of these glasses can miss those of real films by about 2 eV either way. Silica's is 9.9 eV against a measured 8.9 (Afanas'ev and Stesmans, 2000), and MgO's barriers on GaN are 2.3 eV for holes and 0.1 for electrons, against a measured 1.2 and 2.8 (Supardan and colleagues, 2019)."], "quench_ps": 13.8, "partly_crystallised": false, "strongest_bragg_peak_of_the_cations": 0.28, "barriers_ev": {"electrons": 1.135, "holes": 1.319}, "r2scan_gap_at_one_k_point_ev": 2.381, "largest_force_left_ev_angstrom": 0.04, "structure_from_learned_potential": {"lattice_angstrom": [[9.567, 5.524, 0.0], [-9.567, 5.524, 0.0], [0.0, 0.0, 45.718]], "sites_fractional": [["Ga", 0.0031, 0.5059, 0.6142], ["Ga", 0.169, 0.8379, 0.6142], ["Ga", 0.0014, 0.0058, 0.6142], ["Ga", 0.1676, 0.337, 0.6155], ["Ga", 0.3352, 0.6701, 0.6133], ["Ga", 0.3338, 0.1693, 0.614], ["Ga", 0.5035, 0.5066, 0.6141], ["Ga", 0.6667, 0.8408, 0.61], ["Ga", 0.4984, 0.0041, 0.6118], ["Ga", 0.6715, 0.3388, 0.6151], ["Ga", 0.8348, 0.6716, 0.6128], ["Ga", 0.8318, 0.1677, 0.6156], ["N", 0.1678, 0.6706, 0.6], ["N", 0.3313, 0.0039, 0.5991], ["N", 0.169, 0.1715, 0.6003], ["N", 0.334, 0.502, 0.6002], ["N", 0.4965, 0.8363, 0.5983], ["N", 0.502, 0.3366, 0.6009], ["N", 0.6681, 0.6713, 0.599], ["N", 0.838, 0.008, 0.5988], ["N", 0.6686, 0.1716, 0.6], ["N", 0.8369, 0.5049, 0.5999], ["N", 0.0033, 0.8389, 0.6001], ["N", 0.9996, 0.3367, 0.6012], ["Ga", 0.1666, 0.6671, 0.5571], ["Ga", 0.3326, 0.0004, 0.5567], ["Ga", 0.167, 0.1674, 0.5574], ["Ga", 0.3332, 0.4998, 0.5573], ["Ga", 0.4988, 0.8334, 0.5561], ["Ga", 0.5004, 0.3335, 0.5576], ["Ga", 0.6667, 0.6666, 0.5565], ["Ga", 0.835, 0.0022, 0.5566], ["Ga", 0.6678, 0.1679, 0.5573], ["Ga", 0.8339, 0.5002, 0.5571], ["Ga", 0.0008, 0.8344, 0.5572], ["Ga", 0.9998, 0.3335, 0.5578], ["N", 0.0, 0.5, 0.5429], ["N", 0.1667, 0.8333, 0.5429], ["N", 0.0, 0.0, 0.5429], ["N", 0.1667, 0.3333, 0.5429], ["N", 0.3333, 0.6667, 0.5429], ["N", 0.3333, 0.1667, 0.5429], ["N", 0.5, 0.5, 0.5429], ["N", 0.6667, 0.8333, 0.5429], ["N", 0.5, 0.0, 0.5429], ["N", 0.6667, 0.3333, 0.5429], ["N", 0.8333, 0.6667, 0.5429], ["N", 0.8333, 0.1667, 0.5429], ["Ga", 0.0, 0.5, 0.5001], ["Ga", 0.1667, 0.8333, 0.5001], ["Ga", 0.0, 0.0, 0.5001], ["Ga", 0.1667, 0.3333, 0.5001], ["Ga", 0.3333, 0.6667, 0.5001], ["Ga", 0.3333, 0.1667, 0.5001], ["Ga", 0.5, 0.5, 0.5001], ["Ga", 0.6667, 0.8333, 0.5001], ["Ga", 0.5, 0.0, 0.5001], ["Ga", 0.6667, 0.3333, 0.5001], ["Ga", 0.8333, 0.6667, 0.5001], ["Ga", 0.8333, 0.1667, 0.5001], ["N", 0.1667, 0.6667, 0.4861], ["N", 0.3333, 1.0, 0.4861], ["N", 0.1667, 0.1667, 0.4861], ["N", 0.3333, 0.5, 0.4861], ["N", 0.5, 0.8333, 0.4861], ["N", 0.5, 0.3333, 0.4861], ["N", 0.6667, 0.6667, 0.4861], ["N", 0.8333, 1.0, 0.4861], ["N", 0.6667, 0.1667, 0.4861], ["N", 0.8333, 0.5, 0.4861], ["N", 0.0, 0.8333, 0.4861], ["N", 1.0, 0.3333, 0.4861], ["Ga", 0.1667, 0.6667, 0.4433], ["Ga", 0.3333, 1.0, 0.4433], ["Ga", 0.1667, 0.1667, 0.4433], ["Ga", 0.3333, 0.5, 0.4433], ["Ga", 0.5, 0.8333, 0.4433], ["Ga", 0.5, 0.3333, 0.4433], ["Ga", 0.6667, 0.6667, 0.4433], ["Ga", 0.8333, 1.0, 0.4433], ["Ga", 0.6667, 0.1667, 0.4433], ["Ga", 0.8333, 0.5, 0.4433], ["Ga", 0.0, 0.8333, 0.4433], ["Ga", 1.0, 0.3333, 0.4433], ["N", 0.0, 0.5, 0.4293], ["N", 0.1667, 0.8333, 0.4293], ["N", 0.0, 0.0, 0.4293], ["N", 0.1667, 0.3333, 0.4293], ["N", 0.3333, 0.6667, 0.4293], ["N", 0.3333, 0.1667, 0.4293], ["N", 0.5, 0.5, 0.4293], ["N", 0.6667, 0.8333, 0.4293], ["N", 0.5, 0.0, 0.4293], ["N", 0.6667, 0.3333, 0.4293], ["N", 0.8333, 0.6667, 0.4293], ["N", 0.8333, 0.1667, 0.4293], ["Ga", 0.0, 0.5, 0.3865], ["Ga", 0.1667, 0.8333, 0.3865], ["Ga", 0.0, 0.0, 0.3865], ["Ga", 0.1667, 0.3333, 0.3865], ["Ga", 0.3333, 0.6667, 0.3865], ["Ga", 0.3333, 0.1667, 0.3865], ["Ga", 0.5, 0.5, 0.3865], ["Ga", 0.6667, 0.8333, 0.3865], ["Ga", 0.5, 0.0, 0.3865], ["Ga", 0.6667, 0.3333, 0.3865], ["Ga", 0.8333, 0.6667, 0.3865], ["Ga", 0.8333, 0.1667, 0.3865], ["N", 0.1667, 0.6667, 0.3725], ["N", 0.3333, 1.0, 0.3725], ["N", 0.1667, 0.1667, 0.3725], ["N", 0.3333, 0.5, 0.3725], ["N", 0.5, 0.8333, 0.3725], ["N", 0.5, 0.3333, 0.3725], ["N", 0.6667, 0.6667, 0.3725], ["N", 0.8333, 1.0, 0.3725], ["N", 0.6667, 0.1667, 0.3725], ["N", 0.8333, 0.5, 0.3725], ["N", 0.0, 0.8333, 0.3725], ["N", 1.0, 0.3333, 0.3725], ["H", 0.3333, 1.0, 0.3502], ["H", 0.1667, 0.1667, 0.3502], ["H", 0.3333, 0.5, 0.3502], ["H", 0.5, 0.8333, 0.3502], ["H", 0.6667, 0.6667, 0.3502], ["H", 0.6667, 0.1667, 0.3502], ["H", 0.8333, 0.5, 0.3502], ["H", 0.0, 0.8333, 0.3502], ["H", 1.0, 0.3333, 0.3502], ["Ga", 0.9969, 0.4954, 0.0], ["Ga", 0.1615, 0.824, 0.0001], ["Ga", 0.9993, 0.9954, 0.0004], ["Ga", 0.165, 0.3273, 0.0011], ["Ga", 0.3317, 0.6623, 0.0016], ["Ga", 0.3333, 0.1581, 0.9999], ["Ga", 0.4986, 0.4958, 0.0024], ["Ga", 0.6643, 0.8305, 0.0017], ["Ga", 0.4998, 0.9953, 0.9996], ["Ga", 0.6642, 0.3289, 0.9978], ["Ga", 0.8237, 0.6622, 0.9978], ["Ga", 0.831, 0.161, 0.9987], ["N", 0.1631, 0.661, 0.0147], ["N", 0.3311, 0.9917, 0.0135], ["N", 0.1682, 0.1618, 0.0141], ["N", 0.3301, 0.4947, 0.0149], ["N", 0.4978, 0.831, 0.0148], ["N", 0.498, 0.3261, 0.014], ["N", 0.6638, 0.6645, 0.015], ["N", 0.8336, 0.9972, 0.0141], ["N", 0.6657, 0.163, 0.013], ["N", 0.8285, 0.4965, 0.0126], ["N", 0.9948, 0.8258, 0.0133], ["N", 0.9967, 0.3273, 0.0135], ["Ga", 0.166, 0.666, 0.057], ["Ga", 0.3332, 0.9988, 0.0566], ["Ga", 0.1673, 0.1661, 0.0568], ["Ga", 0.3329, 0.4994, 0.0573], ["Ga", 0.4998, 0.8335, 0.0572], ["Ga", 0.5002, 0.3319, 0.0567], ["Ga", 0.6672, 0.6667, 0.0572], ["Ga", 0.8338, 0.0003, 0.0568], ["Ga", 0.6669, 0.1666, 0.0561], ["Ga", 0.8323, 0.4997, 0.0558], ["Ga", 0.9989, 0.8318, 0.0563], ["Ga", 0.9993, 0.3325, 0.0565], ["N", 0.0, 0.5, 0.0708], ["N", 0.1667, 0.8333, 0.0708], ["N", 0.0, 0.0, 0.0708], ["N", 0.1667, 0.3333, 0.0708], ["N", 0.3333, 0.6667, 0.0708], ["N", 0.3333, 0.1667, 0.0708], ["N", 0.5, 0.5, 0.0708], ["N", 0.6667, 0.8333, 0.0708], ["N", 0.5, 0.0, 0.0708], ["N", 0.6667, 0.3333, 0.0708], ["N", 0.8333, 0.6667, 0.0708], ["N", 0.8333, 0.1667, 0.0708], ["Ga", 0.0, 0.5, 0.1136], ["Ga", 0.1667, 0.8333, 0.1136], ["Ga", 0.0, 0.0, 0.1136], ["Ga", 0.1667, 0.3333, 0.1136], ["Ga", 0.3333, 0.6667, 0.1136], ["Ga", 0.3333, 0.1667, 0.1136], ["Ga", 0.5, 0.5, 0.1136], ["Ga", 0.6667, 0.8333, 0.1136], ["Ga", 0.5, 0.0, 0.1136], ["Ga", 0.6667, 0.3333, 0.1136], ["Ga", 0.8333, 0.6667, 0.1136], ["Ga", 0.8333, 0.1667, 0.1136], ["N", 0.1667, 0.6667, 0.1276], ["N", 0.3333, 1.0, 0.1276], ["N", 0.1667, 0.1667, 0.1276], ["N", 0.3333, 0.5, 0.1276], ["N", 0.5, 0.8333, 0.1276], ["N", 0.5, 0.3333, 0.1276], ["N", 0.6667, 0.6667, 0.1276], ["N", 0.8333, 1.0, 0.1276], ["N", 0.6667, 0.1667, 0.1276], ["N", 0.8333, 0.5, 0.1276], ["N", 0.0, 0.8333, 0.1276], ["N", 1.0, 0.3333, 0.1276], ["Ga", 0.1667, 0.6667, 0.1704], ["Ga", 0.3333, 1.0, 0.1704], ["Ga", 0.1667, 0.1667, 0.1704], ["Ga", 0.3333, 0.5, 0.1704], ["Ga", 0.5, 0.8333, 0.1704], ["Ga", 0.5, 0.3333, 0.1704], ["Ga", 0.6667, 0.6667, 0.1704], ["Ga", 0.8333, 1.0, 0.1704], ["Ga", 0.6667, 0.1667, 0.1704], ["Ga", 0.8333, 0.5, 0.1704], ["Ga", 0.0, 0.8333, 0.1704], ["Ga", 1.0, 0.3333, 0.1704], ["N", 0.0, 0.5, 0.1844], ["N", 0.1667, 0.8333, 0.1844], ["N", 0.0, 0.0, 0.1844], ["N", 0.1667, 0.3333, 0.1844], ["N", 0.3333, 0.6667, 0.1844], ["N", 0.3333, 0.1667, 0.1844], ["N", 0.5, 0.5, 0.1844], ["N", 0.6667, 0.8333, 0.1844], ["N", 0.5, 0.0, 0.1844], ["N", 0.6667, 0.3333, 0.1844], ["N", 0.8333, 0.6667, 0.1844], ["N", 0.8333, 0.1667, 0.1844], ["Ga", 0.0, 0.5, 0.2272], ["Ga", 0.1667, 0.8333, 0.2272], ["Ga", 0.0, 0.0, 0.2272], ["Ga", 0.1667, 0.3333, 0.2272], ["Ga", 0.3333, 0.6667, 0.2272], ["Ga", 0.3333, 0.1667, 0.2272], ["Ga", 0.5, 0.5, 0.2272], ["Ga", 0.6667, 0.8333, 0.2272], ["Ga", 0.5, 0.0, 0.2272], ["Ga", 0.6667, 0.3333, 0.2272], ["Ga", 0.8333, 0.6667, 0.2272], ["Ga", 0.8333, 0.1667, 0.2272], ["N", 0.1667, 0.6667, 0.2412], ["N", 0.3333, 1.0, 0.2412], ["N", 0.1667, 0.1667, 0.2412], ["N", 0.3333, 0.5, 0.2412], ["N", 0.5, 0.8333, 0.2412], ["N", 0.5, 0.3333, 0.2412], ["N", 0.6667, 0.6667, 0.2412], ["N", 0.8333, 1.0, 0.2412], ["N", 0.6667, 0.1667, 0.2412], ["N", 0.8333, 0.5, 0.2412], ["N", 0.0, 0.8333, 0.2412], ["N", 1.0, 0.3333, 0.2412], ["H", 0.3333, 1.0, 0.2635], ["H", 0.1667, 0.1667, 0.2635], ["H", 0.3333, 0.5, 0.2635], ["H", 0.5, 0.8333, 0.2635], ["H", 0.6667, 0.6667, 0.2635], ["H", 0.6667, 0.1667, 0.2635], ["H", 0.8333, 0.5, 0.2635], ["H", 0.0, 0.8333, 0.2635], ["H", 1.0, 0.3333, 0.2635], ["O", 0.8258, 0.4186, 0.7733], ["O", 0.8593, 0.785, 0.8272], ["O", 0.6386, 0.5835, 0.7898], ["O", 0.1542, 0.3267, 0.6557], ["O", 0.6451, 0.303, 0.9577], ["O", 0.1539, 0.6495, 0.9039], ["Y", 0.086, 0.3156, 0.8096], ["Y", 0.3356, 0.8127, 0.9314], ["O", 0.893, 0.1868, 0.7789], ["Y", 0.2553, 0.4177, 0.7444], ["O", 0.0505, 0.6987, 0.7105], ["O", 0.7946, 0.6561, 0.9576], ["Y", 0.9953, 0.1567, 0.9291], ["O", 0.3374, 0.3608, 0.7043], ["O", 0.0025, 0.4981, 0.96], ["O", 0.5402, 0.2106, 0.7771], ["O", 0.3889, 0.817, 0.7788], ["Y", 0.6073, 0.6612, 0.9328], ["O", 0.3296, 0.8635, 0.843], ["Y", 0.9979, 0.4483, 0.869], ["Zr", 0.8577, 0.8543, 0.8724], ["O", 0.1073, 0.172, 0.8359], ["O", 0.6886, 0.4026, 0.8291], ["Y", 0.168, 0.4918, 0.9348], ["Zr", 0.1423, 0.9656, 0.9332], ["Y", 0.3993, 0.0043, 0.7984], ["O", 0.3264, 0.6625, 0.9619], ["Zr", 0.8675, 0.0564, 0.7477], ["O", 0.3273, 0.6641, 0.6539], ["O", 0.9962, 0.8104, 0.9078], ["Y", 0.7471, 0.2477, 0.8064], ["O", 0.5002, 0.4911, 0.9627], ["O", 0.1844, 0.5298, 0.7084], ["O", 0.6676, 0.8691, 0.6489], ["O", 0.3082, 0.9745, 0.9075], ["O", 0.1738, 0.1451, 0.9105], ["O", 0.8401, 0.6846, 0.6531], ["O", 0.019, 0.1967, 0.7171], ["O", 0.9129, 0.6877, 0.7608], ["Zr", 0.1898, 0.6837, 0.6812], ["Y", 0.6688, 0.7867, 0.8105], ["Y", 0.6708, 0.2718, 0.7368], ["O", 0.3723, 0.8503, 0.7023], ["O", 0.8208, 0.1329, 0.9581], ["O", 0.6144, 0.7873, 0.7017], ["Zr", 0.6732, 0.9797, 0.9315], ["O", 0.0405, 0.3357, 0.9033], ["Y", 0.551, 0.9347, 0.8605], ["O", 0.1481, 0.5056, 0.7765], ["O", 0.4742, 0.7228, 0.8344], ["O", 0.0237, 0.0073, 0.9604], ["O", 0.9962, 0.0094, 0.6547], ["O", 0.875, 0.3904, 0.7132], ["Y", 0.8457, 0.5368, 0.6824], ["Y", 0.8468, 0.5951, 0.8053], ["O", 0.6498, 0.8319, 0.9615], ["Y", 0.148, 0.8014, 0.8699], ["Y", 0.6456, 0.4418, 0.8731], ["O", 0.201, 0.4924, 0.8438], ["Y", 0.3948, 0.5569, 0.8662], ["O", 0.6694, 0.481, 0.7148], ["O", 0.5126, 0.5167, 0.6544], ["O", 0.3243, 0.1248, 0.8233], ["O", 0.4872, 0.0162, 0.6516], ["O", 0.516, 0.8112, 0.9069], ["O", 0.1574, 0.8188, 0.9589], ["Y", 0.6334, 0.9985, 0.679], ["O", 0.5062, 0.9928, 0.9574], ["Zr", 0.5188, 0.1629, 0.93], ["O", 0.6894, 0.6573, 0.8856], ["Zr", 0.3436, 0.0068, 0.6824], ["O", 0.2822, 0.3342, 0.7842], ["O", 0.7, 0.8627, 0.7654], ["O", 0.0742, 0.9451, 0.8598], ["Zr", 0.0563, 0.877, 0.7422], ["O", 0.4539, 0.6054, 0.7395], ["Y", 0.5048, 0.8294, 0.7411], ["O", 0.8186, 0.1682, 0.6566], ["O", 0.0433, 0.6381, 0.8352], ["O", 0.594, 0.0464, 0.821], ["O", 0.7419, 0.9163, 0.8517], ["O", 0.8392, 0.4822, 0.893], ["Y", 0.2573, 0.6715, 0.8131], ["O", 0.6911, 0.0632, 0.7281], ["Y", 0.5085, 0.3464, 0.6806], ["Y", 0.3491, 0.3265, 0.9363], ["O", 0.9114, 0.3026, 0.8356], ["O", 0.879, 0.8585, 0.7207], ["O", 0.6886, 0.3707, 0.6549], ["O", 0.017, 0.5232, 0.6566], ["O", 0.1943, 0.008, 0.7097], ["Y", 0.0863, 0.9932, 0.8107], ["O", 0.176, 0.9036, 0.7786], ["O", 0.4797, 0.2862, 0.9028], ["O", 0.8251, 0.9615, 0.9086], ["O", 0.3395, 0.1372, 0.9582], ["O", 0.3295, 0.1609, 0.6562], ["Y", 0.689, 0.6624, 0.743], ["O", 0.193, 0.8408, 0.6552], ["O", 0.4359, 0.398, 0.8503], ["O", 0.5093, 0.1639, 0.7032], ["O", 0.3749, 0.5087, 0.9125], ["Y", 0.9284, 0.6071, 0.9319], ["Y", 0.2619, 0.1772, 0.8647], ["Y", 0.4204, 0.5875, 0.6863], ["O", 0.1655, 0.3183, 0.96], ["Y", 0.9886, 0.3284, 0.6824], ["O", 0.621, 0.0958, 0.9032], ["Y", 0.1553, 0.1624, 0.6844], ["Y", 0.4701, 0.3481, 0.803], ["O", 0.0069, 0.0068, 0.7673], ["Y", 0.8125, 0.8378, 0.6747], ["Y", 0.01, 0.541, 0.7468]]}, "structure_after_r2scan": {"lattice_angstrom": [[9.567, 5.524, 0.0], [-9.567, 5.524, 0.0], [0.0, 0.0, 45.718]], "sites_fractional": [["Ga", 0.0032, 0.5059, 0.6142], ["Ga", 0.1694, 0.8378, 0.6143], ["Ga", 0.0019, 0.0056, 0.614], ["Ga", 0.1676, 0.3366, 0.6153], ["Ga", 0.3353, 0.6697, 0.6134], ["Ga", 0.3341, 0.1692, 0.614], ["Ga", 0.5035, 0.5066, 0.614], ["Ga", 0.6667, 0.8404, 0.6104], ["Ga", 0.4989, 0.0042, 0.6119], ["Ga", 0.6715, 0.3389, 0.6151], ["Ga", 0.835, 0.6717, 0.6127], ["Ga", 0.832, 0.1676, 0.6154], ["N", 0.1683, 0.6706, 0.6], ["N", 0.3319, 0.004, 0.5992], ["N", 0.1694, 0.1714, 0.6003], ["N", 0.3341, 0.502, 0.6002], ["N", 0.497, 0.8364, 0.5984], ["N", 0.5021, 0.3367, 0.6009], ["N", 0.6683, 0.6715, 0.599], ["N", 0.838, 0.0076, 0.5988], ["N", 0.6688, 0.1717, 0.6], ["N", 0.8372, 0.5051, 0.5999], ["N", 0.0039, 0.8388, 0.6001], ["N", 0.9998, 0.3367, 0.6011], ["Ga", 0.1667, 0.6672, 0.5572], ["Ga", 0.3327, 0.0005, 0.5568], ["Ga", 0.1671, 0.1675, 0.5574], ["Ga", 0.3332, 0.4998, 0.5574], ["Ga", 0.4989, 0.8334, 0.5563], ["Ga", 0.5004, 0.3336, 0.5576], ["Ga", 0.6667, 0.6667, 0.5566], ["Ga", 0.8349, 0.0021, 0.5567], ["Ga", 0.6678, 0.1679, 0.5573], ["Ga", 0.8339, 0.5004, 0.5572], ["Ga", 0.0009, 0.8345, 0.5573], ["Ga", 0.9998, 0.3335, 0.5578], ["N", 0.0, 0.5, 0.5429], ["N", 0.1667, 0.8333, 0.5429], ["N", 0.0, 0.0, 0.5429], ["N", 0.1667, 0.3333, 0.5429], ["N", 0.3333, 0.6667, 0.5429], ["N", 0.3333, 0.1667, 0.5429], ["N", 0.5, 0.5, 0.5429], ["N", 0.6667, 0.8333, 0.5429], ["N", 0.5, 0.0, 0.5429], ["N", 0.6667, 0.3333, 0.5429], ["N", 0.8333, 0.6667, 0.5429], ["N", 0.8333, 0.1667, 0.5429], ["Ga", 0.0, 0.5, 0.5001], ["Ga", 0.1667, 0.8333, 0.5001], ["Ga", 0.0, 0.0, 0.5001], ["Ga", 0.1667, 0.3333, 0.5001], ["Ga", 0.3333, 0.6667, 0.5001], ["Ga", 0.3333, 0.1667, 0.5001], ["Ga", 0.5, 0.5, 0.5001], ["Ga", 0.6667, 0.8333, 0.5001], ["Ga", 0.5, 0.0, 0.5001], ["Ga", 0.6667, 0.3333, 0.5001], ["Ga", 0.8333, 0.6667, 0.5001], ["Ga", 0.8333, 0.1667, 0.5001], ["N", 0.1667, 0.6667, 0.4861], ["N", 0.3333, 1.0, 0.4861], ["N", 0.1667, 0.1667, 0.4861], ["N", 0.3333, 0.5, 0.4861], ["N", 0.5, 0.8333, 0.4861], ["N", 0.5, 0.3333, 0.4861], ["N", 0.6667, 0.6667, 0.4861], ["N", 0.8333, 1.0, 0.4861], ["N", 0.6667, 0.1667, 0.4861], ["N", 0.8333, 0.5, 0.4861], ["N", 0.0, 0.8333, 0.4861], ["N", 1.0, 0.3333, 0.4861], ["Ga", 0.1667, 0.6667, 0.4433], ["Ga", 0.3333, 1.0, 0.4433], ["Ga", 0.1667, 0.1667, 0.4433], ["Ga", 0.3333, 0.5, 0.4433], ["Ga", 0.5, 0.8333, 0.4433], ["Ga", 0.5, 0.3333, 0.4433], ["Ga", 0.6667, 0.6667, 0.4433], ["Ga", 0.8333, 1.0, 0.4433], ["Ga", 0.6667, 0.1667, 0.4433], ["Ga", 0.8333, 0.5, 0.4433], ["Ga", 0.0, 0.8333, 0.4433], ["Ga", 1.0, 0.3333, 0.4433], ["N", 0.0, 0.5, 0.4293], ["N", 0.1667, 0.8333, 0.4293], ["N", 0.0, 0.0, 0.4293], ["N", 0.1667, 0.3333, 0.4293], ["N", 0.3333, 0.6667, 0.4293], ["N", 0.3333, 0.1667, 0.4293], ["N", 0.5, 0.5, 0.4293], ["N", 0.6667, 0.8333, 0.4293], ["N", 0.5, 0.0, 0.4293], ["N", 0.6667, 0.3333, 0.4293], ["N", 0.8333, 0.6667, 0.4293], ["N", 0.8333, 0.1667, 0.4293], ["Ga", 0.0, 0.5, 0.3865], ["Ga", 0.1667, 0.8333, 0.3865], ["Ga", 0.0, 0.0, 0.3865], ["Ga", 0.1667, 0.3333, 0.3865], ["Ga", 0.3333, 0.6667, 0.3865], ["Ga", 0.3333, 0.1667, 0.3865], ["Ga", 0.5, 0.5, 0.3865], ["Ga", 0.6667, 0.8333, 0.3865], ["Ga", 0.5, 0.0, 0.3865], ["Ga", 0.6667, 0.3333, 0.3865], ["Ga", 0.8333, 0.6667, 0.3865], ["Ga", 0.8333, 0.1667, 0.3865], ["N", 0.1667, 0.6667, 0.3725], ["N", 0.3333, 1.0, 0.3725], ["N", 0.1667, 0.1667, 0.3725], ["N", 0.3333, 0.5, 0.3725], ["N", 0.5, 0.8333, 0.3725], ["N", 0.5, 0.3333, 0.3725], ["N", 0.6667, 0.6667, 0.3725], ["N", 0.8333, 1.0, 0.3725], ["N", 0.6667, 0.1667, 0.3725], ["N", 0.8333, 0.5, 0.3725], ["N", 0.0, 0.8333, 0.3725], ["N", 1.0, 0.3333, 0.3725], ["H", 0.3333, 1.0, 0.3502], ["H", 0.1667, 0.1667, 0.3502], ["H", 0.3333, 0.5, 0.3502], ["H", 0.5, 0.8333, 0.3502], ["H", 0.6667, 0.6667, 0.3502], ["H", 0.6667, 0.1667, 0.3502], ["H", 0.8333, 0.5, 0.3502], ["H", 0.0, 0.8333, 0.3502], ["H", 1.0, 0.3333, 0.3502], ["Ga", 0.9974, 0.4958, 0.9998], ["Ga", 0.162, 0.8245, 1.0], ["Ga", 0.9998, 0.9957, 0.0002], ["Ga", 0.1656, 0.3277, 0.001], ["Ga", 0.3321, 0.6627, 0.0015], ["Ga", 0.3337, 0.1584, 0.9998], ["Ga", 0.4991, 0.4961, 0.0022], ["Ga", 0.6647, 0.8305, 0.0016], ["Ga", 0.5002, 0.9955, 0.9996], ["Ga", 0.6643, 0.3286, 0.9978], ["Ga", 0.8244, 0.6622, 0.9977], ["Ga", 0.8312, 0.1611, 0.9987], ["N", 0.1636, 0.6615, 0.0147], ["N", 0.3316, 0.9921, 0.0135], ["N", 0.1687, 0.1622, 0.0141], ["N", 0.3307, 0.4951, 0.0148], ["N", 0.4985, 0.8313, 0.0147], ["N", 0.4984, 0.3263, 0.0139], ["N", 0.6644, 0.6647, 0.0149], ["N", 0.834, 0.9973, 0.014], ["N", 0.6661, 0.163, 0.0131], ["N", 0.829, 0.4965, 0.0126], ["N", 0.9955, 0.8263, 0.0132], ["N", 0.9972, 0.3276, 0.0134], ["Ga", 0.166, 0.6661, 0.0569], ["Ga", 0.3332, 0.9988, 0.0565], ["Ga", 0.1673, 0.1662, 0.0567], ["Ga", 0.3329, 0.4994, 0.0572], ["Ga", 0.4998, 0.8335, 0.0571], ["Ga", 0.5001, 0.3319, 0.0566], ["Ga", 0.6673, 0.6668, 0.0571], ["Ga", 0.8338, 0.0002, 0.0566], ["Ga", 0.6668, 0.1666, 0.0561], ["Ga", 0.8324, 0.4998, 0.0558], ["Ga", 0.9989, 0.8318, 0.0562], ["Ga", 0.9993, 0.3326, 0.0564], ["N", 0.0, 0.5, 0.0708], ["N", 0.1667, 0.8333, 0.0708], ["N", 0.0, 0.0, 0.0708], ["N", 0.1667, 0.3333, 0.0708], ["N", 0.3333, 0.6667, 0.0708], ["N", 0.3333, 0.1667, 0.0708], ["N", 0.5, 0.5, 0.0708], ["N", 0.6667, 0.8333, 0.0708], ["N", 0.5, 0.0, 0.0708], ["N", 0.6667, 0.3333, 0.0708], ["N", 0.8333, 0.6667, 0.0708], ["N", 0.8333, 0.1667, 0.0708], ["Ga", 0.0, 0.5, 0.1136], ["Ga", 0.1667, 0.8333, 0.1136], ["Ga", 0.0, 0.0, 0.1136], ["Ga", 0.1667, 0.3333, 0.1136], ["Ga", 0.3333, 0.6667, 0.1136], ["Ga", 0.3333, 0.1667, 0.1136], ["Ga", 0.5, 0.5, 0.1136], ["Ga", 0.6667, 0.8333, 0.1136], ["Ga", 0.5, 0.0, 0.1136], ["Ga", 0.6667, 0.3333, 0.1136], ["Ga", 0.8333, 0.6667, 0.1136], ["Ga", 0.8333, 0.1667, 0.1136], ["N", 0.1667, 0.6667, 0.1276], ["N", 0.3333, 1.0, 0.1276], ["N", 0.1667, 0.1667, 0.1276], ["N", 0.3333, 0.5, 0.1276], ["N", 0.5, 0.8333, 0.1276], ["N", 0.5, 0.3333, 0.1276], ["N", 0.6667, 0.6667, 0.1276], ["N", 0.8333, 1.0, 0.1276], ["N", 0.6667, 0.1667, 0.1276], ["N", 0.8333, 0.5, 0.1276], ["N", 0.0, 0.8333, 0.1276], ["N", 1.0, 0.3333, 0.1276], ["Ga", 0.1667, 0.6667, 0.1704], ["Ga", 0.3333, 1.0, 0.1704], ["Ga", 0.1667, 0.1667, 0.1704], ["Ga", 0.3333, 0.5, 0.1704], ["Ga", 0.5, 0.8333, 0.1704], ["Ga", 0.5, 0.3333, 0.1704], ["Ga", 0.6667, 0.6667, 0.1704], ["Ga", 0.8333, 1.0, 0.1704], ["Ga", 0.6667, 0.1667, 0.1704], ["Ga", 0.8333, 0.5, 0.1704], ["Ga", 0.0, 0.8333, 0.1704], ["Ga", 1.0, 0.3333, 0.1704], ["N", 0.0, 0.5, 0.1844], ["N", 0.1667, 0.8333, 0.1844], ["N", 0.0, 0.0, 0.1844], ["N", 0.1667, 0.3333, 0.1844], ["N", 0.3333, 0.6667, 0.1844], ["N", 0.3333, 0.1667, 0.1844], ["N", 0.5, 0.5, 0.1844], ["N", 0.6667, 0.8333, 0.1844], ["N", 0.5, 0.0, 0.1844], ["N", 0.6667, 0.3333, 0.1844], ["N", 0.8333, 0.6667, 0.1844], ["N", 0.8333, 0.1667, 0.1844], ["Ga", 0.0, 0.5, 0.2272], ["Ga", 0.1667, 0.8333, 0.2272], ["Ga", 0.0, 0.0, 0.2272], ["Ga", 0.1667, 0.3333, 0.2272], ["Ga", 0.3333, 0.6667, 0.2272], ["Ga", 0.3333, 0.1667, 0.2272], ["Ga", 0.5, 0.5, 0.2272], ["Ga", 0.6667, 0.8333, 0.2272], ["Ga", 0.5, 0.0, 0.2272], ["Ga", 0.6667, 0.3333, 0.2272], ["Ga", 0.8333, 0.6667, 0.2272], ["Ga", 0.8333, 0.1667, 0.2272], ["N", 0.1667, 0.6667, 0.2412], ["N", 0.3333, 1.0, 0.2412], ["N", 0.1667, 0.1667, 0.2412], ["N", 0.3333, 0.5, 0.2412], ["N", 0.5, 0.8333, 0.2412], ["N", 0.5, 0.3333, 0.2412], ["N", 0.6667, 0.6667, 0.2412], ["N", 0.8333, 1.0, 0.2412], ["N", 0.6667, 0.1667, 0.2412], ["N", 0.8333, 0.5, 0.2412], ["N", 0.0, 0.8333, 0.2412], ["N", 1.0, 0.3333, 0.2412], ["H", 0.3333, 1.0, 0.2635], ["H", 0.1667, 0.1667, 0.2635], ["H", 0.3333, 0.5, 0.2635], ["H", 0.5, 0.8333, 0.2635], ["H", 0.6667, 0.6667, 0.2635], ["H", 0.6667, 0.1667, 0.2635], ["H", 0.8333, 0.5, 0.2635], ["H", 0.0, 0.8333, 0.2635], ["H", 1.0, 0.3333, 0.2635], ["O", 0.8259, 0.4196, 0.773], ["O", 0.8607, 0.7861, 0.8272], ["O", 0.6406, 0.5858, 0.7898], ["O", 0.1537, 0.3254, 0.6554], ["O", 0.6451, 0.3022, 0.9578], ["O", 0.1554, 0.6507, 0.9038], ["Y", 0.0884, 0.3196, 0.8091], ["Y", 0.3366, 0.8132, 0.9313], ["O", 0.8948, 0.1888, 0.7785], ["Y", 0.2597, 0.4229, 0.7446], ["O", 0.0507, 0.6985, 0.7102], ["O", 0.7968, 0.6559, 0.9575], ["Y", 0.9961, 0.1579, 0.9292], ["O", 0.3376, 0.3625, 0.7043], ["O", 0.0038, 0.4989, 0.9598], ["O", 0.5421, 0.2116, 0.7773], ["O", 0.3952, 0.8212, 0.7795], ["Y", 0.6088, 0.6614, 0.9327], ["O", 0.3316, 0.8656, 0.8432], ["Y", 0.0014, 0.4511, 0.869], ["Zr", 0.8589, 0.8556, 0.8723], ["O", 0.1061, 0.1723, 0.835], ["O", 0.69, 0.404, 0.829], ["Y", 0.1695, 0.4925, 0.9347], ["Zr", 0.1435, 0.967, 0.9332], ["Y", 0.4017, 0.0073, 0.799], ["O", 0.3277, 0.6632, 0.9618], ["Zr", 0.8695, 0.0568, 0.7477], ["O", 0.3274, 0.6628, 0.6539], ["O", 0.9988, 0.812, 0.9075], ["Y", 0.7495, 0.2504, 0.8065], ["O", 0.5007, 0.4917, 0.9626], ["O", 0.1835, 0.5288, 0.7081], ["O", 0.6672, 0.8665, 0.6493], ["O", 0.3104, 0.9758, 0.908], ["O", 0.1743, 0.1457, 0.9103], ["O", 0.8401, 0.685, 0.653], ["O", 0.014, 0.1914, 0.716], ["O", 0.9157, 0.6887, 0.7608], ["Zr", 0.1899, 0.6835, 0.6812], ["Y", 0.6699, 0.7884, 0.8105], ["Y", 0.6717, 0.2695, 0.7369], ["O", 0.3729, 0.8492, 0.7021], ["O", 0.8215, 0.1333, 0.9581], ["O", 0.6185, 0.7898, 0.7023], ["Zr", 0.6739, 0.9798, 0.9316], ["O", 0.0421, 0.3369, 0.9031], ["Y", 0.5524, 0.9363, 0.8608], ["O", 0.1503, 0.5088, 0.7764], ["O", 0.4768, 0.7262, 0.8346], ["O", 0.0242, 0.0074, 0.9603], ["O", 0.9981, 0.0093, 0.6544], ["O", 0.8744, 0.39, 0.713], ["Y", 0.8455, 0.5366, 0.6823], ["Y", 0.8486, 0.5964, 0.8053], ["O", 0.6505, 0.8312, 0.9614], ["Y", 0.1497, 0.8041, 0.8699], ["Y", 0.6476, 0.4428, 0.8731], ["O", 0.2048, 0.4954, 0.8437], ["Y", 0.3986, 0.5604, 0.8663], ["O", 0.6704, 0.4839, 0.7144], ["O", 0.5109, 0.5159, 0.6543], ["O", 0.3246, 0.1276, 0.8232], ["O", 0.4886, 0.0158, 0.6516], ["O", 0.5167, 0.8108, 0.907], ["O", 0.1576, 0.8192, 0.9588], ["Y", 0.6351, 0.9997, 0.6791], ["O", 0.5065, 0.9924, 0.9575], ["Zr", 0.519, 0.1627, 0.9302], ["O", 0.6916, 0.6587, 0.8855], ["Zr", 0.3447, 0.0067, 0.6825], ["O", 0.2861, 0.3392, 0.7843], ["O", 0.7028, 0.8644, 0.7654], ["O", 0.0763, 0.9482, 0.8596], ["Zr", 0.059, 0.8776, 0.742], ["O", 0.4564, 0.6088, 0.7394], ["Y", 0.508, 0.8329, 0.7413], ["O", 0.8196, 0.1678, 0.6563], ["O", 0.0458, 0.6418, 0.8352], ["O", 0.5962, 0.0512, 0.8218], ["O", 0.743, 0.9174, 0.8517], ["O", 0.8415, 0.4839, 0.8926], ["Y", 0.2593, 0.6747, 0.8133], ["O", 0.6912, 0.0637, 0.7281], ["Y", 0.5088, 0.3473, 0.6808], ["Y", 0.3503, 0.3273, 0.936], ["O", 0.9159, 0.3085, 0.8352], ["O", 0.8815, 0.8581, 0.7207], ["O", 0.688, 0.3705, 0.6548], ["O", 0.0169, 0.5231, 0.6564], ["O", 0.1953, 0.0084, 0.7095], ["Y", 0.0867, 0.9929, 0.8105], ["O", 0.1795, 0.9055, 0.7785], ["O", 0.4831, 0.2885, 0.9031], ["O", 0.826, 0.9632, 0.9086], ["O", 0.3391, 0.1381, 0.9582], ["O", 0.3307, 0.1614, 0.6561], ["Y", 0.6914, 0.6653, 0.7429], ["O", 0.1936, 0.8407, 0.6551], ["O", 0.4381, 0.4007, 0.8501], ["O", 0.5098, 0.1646, 0.7031], ["O", 0.3751, 0.5083, 0.9122], ["Y", 0.931, 0.6086, 0.9315], ["Y", 0.2599, 0.181, 0.864], ["Y", 0.4235, 0.5905, 0.6864], ["O", 0.1665, 0.3192, 0.96], ["Y", 0.9891, 0.3285, 0.6822], ["O", 0.6206, 0.0948, 0.9034], ["Y", 0.1563, 0.1629, 0.6844], ["Y", 0.4729, 0.3505, 0.803], ["O", 0.0106, 0.0091, 0.7669], ["Y", 0.8158, 0.8394, 0.6749], ["Y", 0.0097, 0.541, 0.7467]]}, "definitions": "The barrier for holes is the channel's valence edge less the insulator's, and that for electrons is the insulator's conduction edge less the channel's. By our own rule, the glass's valence edge passes over one filled level for every 20 anions, which in oxides usually puts it 0.2 to 0.7 eV under the highest, and with nitrogen can put it further. Its conduction edge passes over up to as many empty levels that are spread over fewer than ten atoms.", "run_times": ["r²SCAN and HSE06 on the channel's crystal (4 atoms): 11 s on 16 vCPUs (Intel Xeon).", "melt, quench and vibrations of the glass with PET-MAD, 6 runs (104 atoms): 812 to 2,100 s each on 4 vCPUs (AMD EPYC, Intel Xeon).", "r²SCAN relaxation of the glass in the DFT code, 6 runs (104 atoms): 89 to 534 s each on 16 vCPUs (AMD EPYC).", "levels of the glass in the DFT code, once with HSE06 and twice with dielectric-dependent PBE0, 6 runs (104 atoms): 220 to 393 s each on 16 vCPUs (AMD EPYC).", "melt and quench of the insulator on the channel with PET-MAD, 10 runs (281 atoms): 945 to 1,858 s each on 16 vCPUs (AMD EPYC, Intel Xeon).", "r²SCAN relaxation of the stack in the DFT code, 10 runs (371 atoms): 319 to 731 s each on 16 vCPUs (AMD EPYC, Intel Xeon)."]}